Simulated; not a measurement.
{"formula": "CsBe2NpCl8", "space_group": "R-3", "property": "magnetic ground state among collinear orders", "method": {"name": "r²SCAN+rVV10", "program": "dft", "known_error": "On compounds of Ce, Yb and the actinides in our tests, it told rightly whether a magnet has a net moment or is an antiferromagnet in 29 of 41, and gave moments to 30 of 43 that have no magnetic order."}, "notes": ["The moments are spins alone, and a site's is that within a sphere whose radius is about 0.4 of its atom's shortest bond.", "The values with spin–orbit coupling rest on a further run, with no atom moved and the spins started along c. All the others leave it out. A small change in an actinide's spin doesn't show that the coupling matters little.", "A partly filled 5f shell has several states in r²SCAN, and a calculation can end in one that is up to 0.1 eV per atom above the lowest, with another gap and another ranking of the magnetic orders.", "The moments on neptunium are the spins alone, without the orbital moment, which opposes the spin and is usually as large or larger. The real moments on neptunium, and their order, may be quite different, or they may vanish.", "r²SCAN puts the filled 5f levels of neptunium too high and the empty ones too low, so the real gap may be much wider than r²SCAN's, as it was by 1.5 to 2 eV in our tests of three dioxides."], "caution": "Some of these results are doubtful; see the notes after them.", "values": {"magnetic_order": "ferromagnetic", "kind_of_order_is_decided_in_this_method": false, "net_moment_μB_per_formula_unit": 4.0, "magnetisation_T": 0.15, "site_moments_μB": {"Np": 3.7}, "with_spin_orbit": {"sizes_of_spin_moments_μB": {"Np": 3.57}, "net_spin_moment_μB_per_formula_unit": 3.88}, "without_it_on_the_same_k_points": {"sizes_of_spin_moments_μB": {"Np": 3.7}, "net_spin_moment_μB_per_formula_unit": 4.0}, "list_of_orders": [{"order": "spins opposed in 2/3 of the Np–Np pairs at 6.22 Å and 2/3 at 9.96 Å", "energy_meV_per_magnetic_atom": 0.0}, {"order": "parallel spins", "energy_meV_per_magnetic_atom": 0}, {"order": "spins opposed in none of the Np–Np pairs at 6.22 Å and all at 9.96 Å", "energy_meV_per_magnetic_atom": 0.0}, {"order": "spins opposed in 2/3 of the Np–Np pairs at 6.22 Å and 1/3 at 9.96 Å", "energy_meV_per_magnetic_atom": 0.1}]}, "structure": {"cell": {"a": 6.218, "c": 27.868}, "sites": [["Cs", "3a", 0, 0, 0], ["Be", "6c", 0, 0, 0.253], ["Np", "3b", 0, 0, 0.5], ["Cl", "6c", 0, 0, 0.3223], ["Cl", "18f", 0.0141, 0.3165, 0.7743]], "relaxed_in": "r²SCAN+rVV10", "starting_structure": "a calculated one from the Alexandria database"}, "ground_state": {"method": "r²SCAN+rVV10", "program": "dft", "energy_above_hull_meV_per_atom": 55}, "notes_on_the_results": {"notes": ["By their coarse meshes of k-points, the list's energies can be several meV off.", "The lowest orders that were compared lie within 1 meV per magnetic atom of each other, so in this method the crystal would order only below about 10 K, if at all, unless other pairs of spins couple more strongly.", "The crystal's relaxation moved far from the starting structure.", "The magnetic order is undecided, since the lowest states are too close to rank with confidence. One of them has opposed spins and no net moment, and the values are for another.", "This is the lowest state found from seven collinear starts. The list's distances and energies, per Np, are from rougher runs with fewer k-points, on the structure relaxed from parallel spins. With the full k-points, and relaxed only where that promised a gain, the best other state lies within 0.1 meV per Np of it."]}}